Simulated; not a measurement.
{"formula": "BaC2O4·2H2O", "space_group": "P2_1/c", "property": "Bader charges", "method": {"name": "r²SCAN+rVV10, with Bader's analysis of the density", "program": "our DFT code", "known_error": "In our tests on over 100 crystals, our DFT code's and VASP's mean charges of an element differed by 0.01 e in the median, and by about 0.3 e at most, in perchlorates, where our DFT code's match a calculation with all the electrons."}, "notes": ["A Bader charge is not an oxidation state: in a salt it's usually smaller, and in an alloy it also counts how the atoms share the space.", "Our own script averages the atoms' charges, and gives any maximum of the density on a bond between two like atoms of a non-metal or metalloid to those atoms.", "The remaining notes are on the crystal's structure and ground state.", "The gap in r²SCAN+rVV10 is typically 20 to 30% too narrow, by our tests."], "structure": {"cell": {"a": 7.394, "b": 11.011, "c": 6.994, "beta": 105.9}, "sites": [["Ba", "4e", 0.1941, 0.0093, 0.2888], ["H", "4e", 0.2522, 0.2175, 0.9022], ["H", "4e", 0.3632, 0.5227, 0.2747], ["H", "4e", 0.4058, 0.1109, 0.7366], ["H", "4e", 0.4643, 0.242, 0.4653], ["C", "4e", 0.0378, 0.7469, 0.4894], ["C", "4e", 0.2086, 0.6994, 0.4206], ["O", "4e", 0.0125, 0.6412, 0.9954], ["O", "4e", 0.0615, 0.1652, 0.9622], ["O", "4e", 0.2296, 0.5862, 0.4241], ["O", "4e", 0.3107, 0.7237, 0.8687], ["O", "4e", 0.353, 0.2524, 0.8508], ["O", "4e", 0.4199, 0.028, 0.6902]], "relaxed_in": "r²SCAN+rVV10", "starting_structure": "a calculated one from the Materials Project"}, "values": {"mean_charges_e": {"Ba": 1.7, "H": 0.63, "C": 1.74, "O": -1.28}, "mean_basin_volumes_Å3": {"Ba": 23.6, "H": 1.8, "C": 4.5, "O": 16.2}}, "ground_state": {"method": "r²SCAN+rVV10", "program": "our DFT code", "energy_above_hull_meV_per_atom": 29, "magnetic_order": "none"}, "run_times": {"this_property": ["Our DFT code, r²SCAN+rVV10 single point with Bader charges (52 atoms, 90 k-points): 42 s on 16 vCPUs (AMD EPYC)."]}}